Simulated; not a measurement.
{"formula": "C20H15NS", "space_group": "P2_1", "property": "orbital make-up of the electronic states", "method": {"name": "r²SCAN+rVV10, with Löwdin's projections of the states", "program": "our DFT code", "known_error": "In our tests on 61 crystals, our DFT code and VASP agreed within 0.05 eV on a centre and 1 point on a share nine times in ten, but another choice of orbitals often changes a share by 10 to 60% of itself, and typically moves a centre by 0.1 eV, or by 0.3 for an early metal's d and 0.7 for a metal's p."}, "notes": ["Our DFT code projects the states on free atoms' orbitals, made orthogonal by Löwdin's method, and our own script averages over energy, so counts and shares are approximate.", "A shell's centre is the mean energy of the middle 80% of its filled states, over all its element's atoms, and its marks are the means around their 10% and 90% points. Its count includes its share of the bonds, so a formally empty shell has one too.", "Energies are from the valence-band top, and states are counted down to −12 eV. A shell may have gaps between its marks, so its centre is a mean and needn't be a level. Weight in a distant band can pull a mark far out, and the centre too.", "The shares of the highest filled and the lowest empty state are means over any states that are degenerate with them. Those within 0.3 eV can differ, since a flatter band nearby can outweigh that state.", "The rest of the states lies in shells that aren't named, such as most elements' outer s, or in no orbital, as between the atoms.", "The remaining notes are on the crystal's structure and ground state.", "In a crystal of molecules, the gap in r²SCAN+rVV10 was typically 35 to 45% narrower than by G₀W₀ in our tests."], "caution": "Some of these results are doubtful; see the notes after them.", "values": {"filled_shells": {"C 2p": {"electrons_per_atom": 2.8, "centre_eV": -5.29, "lower_mark_eV": -10.0, "upper_mark_eV": -1.5}, "H 1s": {"electrons_per_atom": 0.7, "centre_eV": -6.68, "lower_mark_eV": -10.5, "upper_mark_eV": -3.8}, "N 2p": {"electrons_per_atom": 3.5, "centre_eV": -6.67, "lower_mark_eV": -10.8, "upper_mark_eV": -1.9}, "S 3p": {"electrons_per_atom": 3.8, "centre_eV": -3.82, "lower_mark_eV": -7.8, "upper_mark_eV": -1.4}}, "shares_within_0.3_eV_of_the_valence_band_top_percent": {"C 2p": 94, "S 3p": 2, "N 2p": 2, "the rest": 2}, "shares_within_0.3_eV_of_the_conduction_band_bottom_percent": {"C 2p": 84, "N 2p": 7, "S 3p": 2, "H 1s": 1, "the rest": 6}, "shares_of_the_highest_filled_state_percent": {"C 2p": 94, "N 2p": 3, "S 3p": 2, "the rest": 2}, "shares_of_the_lowest_empty_state_percent": {"C 2p": 83, "N 2p": 8, "S 3p": 3, "H 1s": 1, "the rest": 6}}, "structure": {"cell": {"a": 6.02, "b": 7.412, "c": 16.51, "beta": 98.57}, "sites": [["C", "2a", 0.0076, 0, 0.2662], ["C", "2a", 0.0188, 0.8868, 0.1943], ["C", "2a", 0.0328, 0.6808, 0.0527], ["C", "2a", 0.0855, 0.6909, 0.6372], ["C", "2a", 0.1091, 0.1013, 0.3955], ["C", "2a", 0.1507, 0.6285, 0.7185], ["C", "2a", 0.1589, 0.1807, 0.9094], ["C", "2a", 0.1438, 0.1923, 0.5403], ["C", "2a", 0.1667, 0.283, 0.8395], ["C", "2a", 0.2131, 0.882, 0.1571], ["C", "2a", 0.219, 0.7807, 0.0867], ["C", "2a", 0.2399, 0.1132, 0.4765], ["C", "2a", 0.2627, 0.203, 0.6188], ["C", "2a", 0.3402, 0.6991, 0.7736], ["C", "2a", 0.3214, 0.3474, 0.1812], ["C", "2a", 0.3985, 0.3216, 0.1081], ["C", "2a", 0.4214, 0.5575, 0.4273], ["C", "2a", 0.4603, 0.0469, 0.4939], ["C", "2a", 0.4806, 0.1353, 0.6356], ["C", "2a", 0.47, 0.2778, 0.2482], ["H", "2a", -0.0267, 0.2432, 0.5281], ["H", "2a", 0.0357, 0.6031, -0.0028], ["H", "2a", 0.1682, 0.7961, 0.6076], ["H", "2a", 0.1842, 0.263, 0.6671], ["H", "2a", 0.1629, 0.4125, 0.1861], ["H", "2a", 0.2896, 0.8969, 0.3434], ["H", "2a", 0.3026, 0.0995, 0.9344], ["H", "2a", 0.3172, 0.2826, 0.8107], ["H", "2a", 0.2525, 0.5028, 0.4149], ["H", "2a", 0.3563, 0.9636, 0.1823], ["H", "2a", 0.3699, 0.7819, 0.058], ["H", "2a", 0.3183, 0.3575, 0.0474], ["H", "2a", 0.4298, 0.6379, 0.3022], ["H", "2a", 0.4395, 0.2832, 0.3111], ["H", "2a", 0.4581, 0.4877, 0.554], ["N", "2a", 0.1639, 0.9886, 0.3354], ["S", "2a", 0.3481, 0.7119, 0.8787]], "relaxed_in": "r²SCAN+rVV10", "starting_structure": "a measured one from the Crystallography Open Database"}, "ground_state": {"method": "r²SCAN+rVV10", "program": "our DFT code", "energy_above_hull_meV_per_atom": 179, "magnetic_order": "none"}, "notes_on_the_results": {"notes": ["What a shell has below the lowest energy that is counted, as in the 2s bands of N, O and F, is left out, so its count can be short. That limit may run through a band here, so the marks and centres of H 1s and N 2p may depend on it.", "The remaining notes are on the crystal's structure and ground state.", "Its volume ends 7% smaller than in the measured structure from which it began. The calculation leaves out thermal and zero-point expansion."]}, "run_times": {"this_property": ["Our DFT code, r²SCAN+rVV10 single point with density of states (74 atoms, 60 k-points, 320-point k-mesh for the density of states): 4.3 min on 16 vCPUs (AMD EPYC)."]}}